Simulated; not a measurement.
{"formula": "YPdCu", "space_group": "Cmcm", "property": "relaxed structure and formation energy", "method": {"name": "r²SCAN", "program": "dft", "known_error": "On alloys and other crystals with few anions or none in our tests, it missed measured formation enthalpies by 0.05 eV per atom and volumes by 1.5% on average. Its competing phases and elements may have used any of our builds. Put on one zero, their energies agreed within 0.13 meV per atom in nine of ten, but about one magnetic run in fifty ended in another state."}, "notes": ["A learned potential took the relaxation's first steps, and DFT finished it. No distortion of lower symmetry was looked for, except any that an order of spins or orbitals brings, so the crystal may be unstable against one.", "The hull is built from a list of measured and predicted phases of these elements, in the same method. Most of those were relaxed by a learned potential and then loosely by DFT, which in a few left the potential's cell as it was.", "In our tests the cohesive energies of 22 transition metals missed by 0.4 eV per atom on average, and a compound carries its elements' errors in proportion.", "The states at the Fermi level are averaged over about 0.1 eV.", "The formation energy is relative to hcp Y (ferromagnetic in r²SCAN, unlike the real metal; the moments lower that metal by about 40 meV per Y atom), fcc Pd (ferromagnetic in r²SCAN, unlike the real metal; the moments lower that metal by about 10 meV per Pd atom) and fcc Cu.", "Our list of phases has no other structure of this formula, so none was compared."], "structure": {"cell": {"a": 4.213, "b": 9.686, "c": 5.475}, "sites": [["Y", "4c", 0, 0.2971, 0.25], ["Pd", "4c", 0, 0.5915, 0.25], ["Cu", "4a", 0, 0, 0]], "relaxed_in": "r²SCAN", "before_relaxation": {"source": "a calculated one from the Alexandria database", "space_group": "Cmcm", "cell": {"a": 4.272, "b": 9.74, "c": 5.503}, "sites": [["Y", "4c", 0, 0.2964, 0.25], ["Pd", "4c", 0, 0.5922, 0.25], ["Cu", "4a", 0, 0, 0]]}}, "values": {"formation_energy_eV_per_atom": -0.588, "energy_above_hull_meV_per_atom": 48, "cohesive_energy_eV_per_atom": 4.63, "band_gap_eV": 0.0, "states_at_fermi_level_per_eV_per_atom": 0.55, "unenhanced_sommerfeld_coefficient_mJ_per_K2_per_mol_of_atoms": 1.29, "density_g_per_cm3": 7.7, "volume_Å3_per_atom": 18.62, "magnetic_order": "none", "dimensions_of_bonding": 3, "is_polar": false, "nearest_neighbours_Å": {"Pd–Cu": 2.66, "Y–Pd": 2.85}, "neighbours": {"Y": "5 Pd (1 at 2.85, 2 at 2.90 and 2 at 2.94 Å), 6 Cu at 3.19 Å and 4 Y at 3.57 Å", "Pd": "4 Cu at 2.66 Å and 5 Y (1 at 2.85, 2 at 2.90 and 2 at 2.94 Å)", "Cu": "4 Pd at 2.66 Å, 2 Cu at 2.74 Å and 6 Y at 3.19 Å"}, "shortest_distances_of_other_pairs_Å": {"Pd–Pd": 3.26}, "lowest_mixture_of_other_formulas": [{"formula": "Y3Pd4", "space_group": "R-3", "share_of_atoms": 0.467, "formation_energy_eV_per_atom": -0.933, "structure_is_from": "the Materials Project"}, {"formula": "YCu5", "space_group": "P6/mmm", "share_of_atoms": 0.4, "formation_energy_eV_per_atom": -0.194, "structure_is_from": "the Materials Project"}, {"formula": "YPd", "space_group": "Cmcm", "share_of_atoms": 0.133, "formation_energy_eV_per_atom": -0.921, "structure_is_from": "the Materials Project"}], "energy_above_that_mixture_meV_per_atom": 48}, "notes_on_the_results": {"notes": ["No lower state came from starting with parallel or opposed spins."]}, "run_times": {"relaxation_and_ground_state": ["The learned potential PET-MAD, first guess at the structure, which DFT may not use (6 atoms): 12 s on 4 vCPUs (Intel Xeon).", "r²SCAN single point, 10 runs: from 9 s (6 atoms, 96 k-points, spin-polarised) to 20 s (12 atoms, 150 k-points, spin-polarised, light settings) on 4 vCPUs (AMD EPYC), summing to 2.3 min.", "r²SCAN single point, 2 runs (12 atoms, 210 k-points, spin-polarised, light settings): 13 to 15 s each on 16 vCPUs (AMD EPYC).", "r²SCAN relaxation (6 atoms, 360 k-points, 5 steps): 19 s on 4 vCPUs (AMD EPYC).", "r²SCAN relaxation (6 atoms, 750 k-points, 4 steps): 7 s on 16 vCPUs (AMD EPYC).", "r²SCAN single point with band energies (6 atoms, 384 k-points, bands at 330 k-points): 11 s on 16 vCPUs (AMD EPYC).", "Together these used 24 vCPU-minutes."]}}